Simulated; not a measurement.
{"formula": "La6Rh2IrN", "space_group": "R3", "property": "Bader charges", "method": {"name": "r²SCAN, with Bader's analysis of the density", "program": "our DFT code", "known_error": "In our tests on over 100 crystals, our DFT code's and VASP's mean charges of an element differed by 0.01 e in the median, and by about 0.3 e at most, in perchlorates, where our DFT code's match a calculation with all the electrons."}, "notes": ["Sites are numbered by element in the order of the structure's list, and are given only where an element's atoms differ by 0.05 e or more.", "A Bader charge is not an oxidation state: in a salt it's usually smaller, and in an alloy it also counts how the atoms share the space.", "Our own script averages the atoms' charges, and gives any maximum of the density on a bond between two like atoms of a non-metal or metalloid to those atoms.", "Electrons between the atoms, as in an electride, count as an atom's unless the density has a maximum there.", "The values leave out spin–orbit coupling."], "values": {"mean_charges_e": {"La": 1.24, "Rh": -1.85, "Ir": -1.91, "N": -1.82}, "charges_of_unlike_sites_e": {"La1": 1.28, "La2": 1.19}, "mean_basin_volumes_Å3": {"La": 26.8, "Rh": 33.3, "Ir": 33.4, "N": 17.2}}, "structure": {"cell": {"a": 7.049, "c": 19.371}, "sites": [["La", "9b", 0.0117, 0.7048, 0], ["La", "9b", 0.035, 0.3496, 0.505], ["Rh", "3a", 0, 0, 0.1032], ["Rh", "3a", 0, 0, 0.5887], ["Ir", "3a", 0, 0, 0.4142], ["N", "3a", 0, 0, 0.9104]], "relaxed_in": "r²SCAN", "starting_structure": "a calculated one from the Alexandria database"}, "ground_state": {"method": "r²SCAN", "program": "our DFT code", "energy_above_hull_meV_per_atom": 93, "magnetic_order": "none"}, "run_times": {"this_property": ["Our DFT code, r²SCAN single point with Bader charges (10 atoms, 7×7×7 k-mesh): 17 s on 16 vCPUs (AMD EPYC)."]}}